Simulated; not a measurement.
{"formula": "Sc6Pd5Au", "space_group": "Cmmm", "property": "Bader charges", "method": {"name": "r²SCAN, with Bader's analysis of the density", "program": "our DFT code", "known_error": "In our tests on over 100 crystals, our DFT code's and VASP's mean charges of an element differed by 0.01 e in the median, and by about 0.3 e at most, in perchlorates, where our DFT code's match a calculation with all the electrons."}, "notes": ["Sites are numbered by element in the order of the structure's list, and are given only where an element's atoms differ by 0.05 e or more.", "A Bader charge is not an oxidation state: in a salt it's usually smaller, and in an alloy it also counts how the atoms share the space.", "Our own script averages the atoms' charges, and gives any maximum of the density on a bond between two like atoms of a non-metal or metalloid to those atoms.", "Electrons between the atoms, as in an electride, count as an atom's unless the density has a maximum there.", "The values leave out spin–orbit coupling."], "structure": {"cell": {"a": 4.68, "b": 14.043, "c": 6.623}, "sites": [["Sc", "4k", 0, 0, 0.2468], ["Sc", "8n", 0, 0.3319, 0.2483], ["Pd", "2b", 0.5, 0, 0], ["Pd", "4i", 0, 0.1654, 0], ["Pd", "4j", 0, 0.1697, 0.5], ["Au", "2c", 0.5, 0, 0.5]], "relaxed_in": "r²SCAN", "starting_structure": "a calculated one from the Alexandria database"}, "values": {"mean_charges_e": {"Sc": 1.61, "Pd": -1.58, "Au": -1.76}, "charges_of_unlike_sites_e": {"Pd1": -1.56, "Pd2": -1.63, "Pd3": -1.55}, "mean_basin_volumes_Å3": {"Sc": 10.9, "Pd": 24.9, "Au": 27.4}}, "ground_state": {"method": "r²SCAN", "program": "our DFT code", "energy_above_hull_meV_per_atom": 4, "magnetic_order": "none"}, "run_times": {"this_property": ["Our DFT code, r²SCAN single point with Bader charges (12 atoms, 432 k-points): 31 s on 16 vCPUs (Intel Xeon)."]}}